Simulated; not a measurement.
{"formula": "Y4N2Te3", "space_group": "Pnna", "property": "electric field gradients and quadrupole couplings", "method": {"name": "r²SCAN+rVV10", "program": "our DFT code", "known_error": "In our tests on 74 crystals, 83 quadrupole couplings of various elements lay typically 10% from the measured ones, and within 25% four times in five, though small ones can be far off."}, "notes": ["The gradients are for atoms at rest. Vzz is the tensor's principal value of largest size. A coupling is the size of eQVzz/h, for the isotope's tabulated quadrupole moment Q (Stone, IAEA, INDC(NDS)-0833, 2021). A site's number counts its element's sites in the structure's order.", "Spin–orbit coupling is left out, which can move the gradients at and beside Te. In our tests it moved some heavy elements' by next to nothing, and Bi's in Bi₂Se₃ by over half.", "The remaining notes are on the crystal's structure and ground state.", "The gap in r²SCAN+rVV10 is typically 20 to 30% too narrow, by our tests."], "values": {"sites": {"Y1": {"Vzz_1e21_V_per_m2": 11.2, "asymmetry": 0.6}, "Y2": {"Vzz_1e21_V_per_m2": 13.6, "asymmetry": 0.48}, "N1": {"Vzz_1e21_V_per_m2": -1.45, "asymmetry": 0.05, "Vzz_axis": "at 43° to its shortest bond (to Y)", "isotope": "14N", "quadrupole_coupling_size_MHz": 0.714, "highest_NQR_line_MHz": 0.545}, "N2": {"Vzz_1e21_V_per_m2": -1.6, "asymmetry": 0.12, "Vzz_axis": "at 27° to its shortest bond (to Y)", "isotope": "14N", "quadrupole_coupling_size_MHz": 0.792, "highest_NQR_line_MHz": 0.618}, "Te1": {"Vzz_1e21_V_per_m2": 7.13, "asymmetry": 0.62}, "Te2": {"Vzz_1e21_V_per_m2": 7.45, "asymmetry": 0.64}}}, "structure": {"cell": {"a": 7.246, "b": 11.605, "c": 11.001}, "sites": [["Y", "8e", 0.0238, 0.091, 0.1773], ["Y", "8e", 0.1648, 0.6531, 0.1182], ["N", "4c", 0.25, 0, 0.2746], ["N", "4d", 0.1556, 0.25, 0.25], ["Te", "4c", 0.25, 0, 0.6087], ["Te", "8e", 0.13, 0.1614, 0.9178]], "relaxed_in": "r²SCAN+rVV10", "starting_structure": "a guess, made by putting other elements into another crystal's structure, and relaxing or resizing it with learned potentials"}, "ground_state": {"method": "r²SCAN+rVV10", "program": "our DFT code", "energy_above_hull_meV_per_atom": 1, "magnetic_order": "none"}, "notes_on_the_results": {"notes": ["By Löwdin's projections, N1's p orbital along the axis of Vzz holds 1.42 electrons, and the two across it 1.41 each on average; N2's p orbital along the axis of Vzz holds 1.42 electrons, and the two across it 1.41 each on average. These counts move charge from anions to cations, so they compare only between sites with like neighbours, and to about 0.03 electron. In our tests an imbalance of under 0.2 electron followed the gradient poorly.", "The remaining notes are on the crystal's structure and ground state.", "Only estimates put some other structures of this formula higher, so one may still be lower. They rest on stored DFT results in our DFT code's r²SCAN and VASP's r²SCAN+rVV10, shifted by a fit to the scale of our DFT code's r²SCAN+rVV10. Only the shift depends on structures that a learned potential relaxed."]}, "run_times": {"this_property": ["Our DFT code, r²SCAN+rVV10 single point with electric field gradients (36 atoms, 54 k-points): 28 s on 16 vCPUs (AMD EPYC).", "Our DFT code, r²SCAN+rVV10 single point (36 atoms, 54 k-points): 26 s on 16 vCPUs (AMD EPYC).", "Together these used 14 vCPU-minutes."]}}